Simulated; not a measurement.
{"formula": "Li4As2O7", "space_group": "P-1", "property": "phonon spectrum", "method": {"name": "harmonic phonons by finite displacements in r²SCAN", "program": "The DFT code for the forces and phonopy 4.13 for the interpolation, with our own scripts for the force constants and sums", "known_error": "In our tests of r²SCAN on insulators without moments, the highest optical frequency at Γ, without any longitudinal shift, was typically 1.3% from the measured one (91 crystals) and the entropy at 298 K 1.2% (62), with nine in ten within about 6 and 4%, but one soft polar mode was 30% too low."}, "notes": ["The force constants are from frozen waves at 8 distinct wavevectors, on a superlattice that is at least 10 Å across.", "The LO–TO splitting is from Born charges and ε∞ found by perturbation theory with r²SCAN.", "The optical frequencies at Γ are without the shift of the longitudinal modes.", "The sums over the modes are given whether or not the crystal survives to each temperature, and leave out anharmonicity and thermal expansion.", "An instability between the calculated wavevectors could be missed, as could a weak one to a uniform strain.", "The Debye temperature is that of a Debye spectrum with the same mean frequency, and can lie far from the usual one, which rests on the sound waves.", "The dispersion's lines are in the reciprocal axes of the conventional cell, and run from Γ up to the wave that doubles the primitive cell. A point with * is interpolated, which is least sure for the lowest branches, and can make a real mode imaginary. At ζ = 0 the longitudinal modes have their shift for that direction.", "Wavevectors q are in the reciprocal axes of the conventional cell.", "The remaining notes are on the crystal's structure and ground state.", "The gap in r²SCAN is typically 20 to 30% too narrow, by our tests."], "structure": {"cell": {"a": 5.272, "b": 7.855, "c": 8.142, "alpha": 63.48, "beta": 89.63, "gamma": 89.53}, "sites": [["Li", "2i", 0.1827, 0.3669, 0.0193], ["Li", "2i", 0.1898, 0.5245, 0.5963], ["Li", "2i", 0.3113, 0.2375, 0.4552], ["Li", "2i", 0.3145, 0.8173, 0.7463], ["As", "2i", 0.1821, 0.945, 0.3235], ["As", "2i", 0.3193, 0.6512, 0.1756], ["O", "2i", 0.1303, 0.052, 0.6528], ["O", "2i", 0.1786, 0.4944, 0.3702], ["O", "2i", 0.1923, 0.6374, 0.9935], ["O", "2i", 0.2459, 0.8821, 0.1443], ["O", "2i", 0.3108, 0.1618, 0.2495], ["O", "2i", 0.3234, 0.7793, 0.5123], ["O", "2i", 0.3682, 0.3776, 0.814]], "relaxed_in": "r²SCAN", "starting_structure": "a calculated one from the Materials Cloud three-dimensional crystals database, as copied in the data set Massive Atomic Diversity"}, "values": {"has_imaginary_modes": false, "highest_frequency_cm-1": 956, "optical_frequencies_at_gamma_cm-1": [96, 103, 110, 111, 126, 131, 136, 136, 155, 177, 190, 207, 217, 238, 242, 254, 263, 274, 280, 285, 292, 303, 309, 318, 328, 329, 334, 341, 344, 361, 364, 372, 378, 383, 389, 397, 398, 399, 403, 406, 409, 422, 433, 438, 448, 457, 462, 474, 476, 480, 499, 506, 510, 516, 540, 545, 554, 563, 570, 573, 596, 775, 777, 831, 834, 841, 852, 853, 856, 874, 874, 885, 887, 887, 899], "highest_longitudinal_frequency_at_gamma_cm-1": 956, "frequencies_at_zone_boundary_cm-1": {"q = (0, 1/2, 1/2)": [54, 62, 64, 76, 85, 98, 107, 125, 132, 133, 144, 161, 170, 183, 198, 210, 238, 246, 249, 261, 274, 286, 295, 296, 301, 309, 322, 323, 338, 340, 340, 349, 356, 360, 365, 367, 391, 391, 396, 399, 402, 407, 410, 422, 432, 439, 449, 454, 465, 478, 480, 492, 494, 494, 503, 513, 528, 533, 546, 554, 558, 574, 593, 603, 765, 821, 838, 843, 844, 847, 855, 857, 878, 883, 887, 892, 894, 902], "q = (0, 0, 1/2)": [56, 63, 76, 83, 87, 100, 112, 114, 123, 136, 140, 143, 187, 192, 198, 227, 238, 246, 247, 255, 266, 266, 287, 298, 308, 308, 324, 326, 333, 337, 349, 353, 355, 357, 377, 379, 385, 387, 393, 395, 401, 404, 407, 418, 429, 434, 442, 452, 465, 465, 472, 475, 498, 501, 508, 513, 517, 533, 553, 554, 568, 573, 603, 608, 771, 791, 839, 839, 848, 851, 854, 857, 881, 885, 885, 894, 900, 907], "q = (1/2, 0, 1/2)": [64, 82, 95, 96, 106, 121, 121, 131, 140, 149, 153, 160, 168, 171, 194, 196, 208, 218, 239, 241, 259, 263, 284, 291, 293, 295, 308, 315, 321, 325, 337, 338, 348, 351, 354, 368, 369, 385, 388, 396, 407, 416, 421, 426, 432, 454, 458, 469, 476, 488, 498, 499, 503, 509, 521, 525, 528, 535, 549, 554, 565, 572, 589, 601, 770, 771, 834, 838, 843, 847, 852, 859, 862, 875, 904, 913, 920, 928], "q = (0, 1/2, 0)": [65, 66, 77, 78, 79, 110, 120, 120, 127, 129, 133, 137, 193, 193, 202, 219, 235, 239, 247, 264, 270, 281, 283, 297, 308, 316, 321, 324, 326, 334, 339, 351, 351, 359, 364, 378, 384, 389, 391, 399, 403, 414, 415, 421, 434, 437, 447, 449, 455, 462, 478, 479, 499, 503, 507, 517, 526, 537, 543, 552, 573, 585, 588, 596, 785, 790, 836, 840, 842, 848, 859, 871, 872, 884, 885, 892, 893, 910], "q = (1/2, 0, 0)": [76, 76, 86, 93, 101, 106, 116, 131, 141, 148, 149, 154, 165, 173, 201, 202, 221, 225, 246, 247, 255, 259, 274, 282, 293, 306, 310, 318, 331, 334, 341, 342, 348, 348, 351, 357, 369, 381, 385, 390, 401, 406, 419, 425, 428, 456, 474, 476, 481, 483, 488, 504, 504, 518, 522, 522, 529, 533, 551, 552, 560, 570, 587, 596, 769, 770, 838, 841, 846, 849, 855, 860, 863, 866, 898, 898, 935, 935], "q = (1/2, 1/2, 0)": [78, 90, 102, 106, 106, 122, 126, 131, 143, 145, 149, 149, 167, 176, 202, 203, 214, 219, 219, 236, 255, 256, 258, 281, 289, 307, 316, 316, 328, 333, 340, 340, 348, 350, 358, 363, 372, 388, 390, 395, 406, 407, 425, 432, 436, 455, 463, 469, 474, 486, 494, 494, 503, 511, 523, 529, 535, 538, 551, 554, 558, 568, 589, 595, 773, 777, 834, 837, 842, 846, 857, 863, 866, 876, 899, 902, 926, 927], "q = (1/2, 1/2, 1/2)": [91, 92, 94, 102, 113, 116, 123, 130, 130, 141, 149, 155, 177, 182, 183, 196, 215, 219, 226, 233, 244, 249, 265, 277, 306, 314, 318, 324, 326, 333, 337, 343, 346, 354, 358, 368, 373, 377, 391, 399, 404, 407, 410, 433, 440, 454, 469, 475, 485, 485, 492, 499, 507, 510, 516, 523, 534, 537, 549, 552, 559, 560, 594, 595, 774, 781, 836, 837, 847, 851, 852, 857, 865, 870, 904, 916, 917, 925]}, "dispersion_cm-1": {"(ζ, 0, 0)": {"ζ = 0": [0, 0, 0, 96, 103, 110, 111, 126, 131, 136, 136, 155, 177, 190, 207, 217, 239, 242, 254, 263, 274, 280, 288, 292, 303, 309, 318, 329, 329, 334, 341, 345, 361, 364, 374, 378, 383, 389, 397, 398, 399, 403, 407, 411, 422, 433, 448, 456, 457, 466, 476, 476, 499, 506, 507, 516, 540, 543, 554, 555, 569, 570, 573, 596, 775, 777, 832, 834, 848, 852, 856, 856, 874, 875, 885, 887, 899, 956], "ζ = 1/4*": [44, 50, 79, 94, 98, 114, 114, 126, 130, 141, 143, 157, 176, 180, 192, 209, 226, 243, 246, 249, 269, 273, 282, 286, 296, 306, 314, 324, 336, 339, 341, 344, 351, 353, 364, 368, 374, 385, 386, 389, 396, 401, 410, 421, 433, 448, 457, 464, 474, 477, 486, 492, 499, 505, 515, 523, 533, 540, 552, 555, 564, 574, 577, 597, 772, 773, 834, 837, 847, 850, 855, 858, 869, 871, 892, 893, 912, 951], "ζ = 1/2": [76, 76, 86, 93, 101, 106, 116, 131, 141, 148, 149, 154, 165, 173, 201, 202, 221, 225, 246, 247, 255, 259, 274, 282, 293, 306, 310, 318, 331, 334, 341, 342, 348, 348, 351, 357, 369, 381, 385, 390, 401, 406, 419, 425, 428, 456, 474, 476, 481, 483, 488, 504, 504, 518, 522, 522, 529, 533, 551, 552, 560, 570, 587, 596, 769, 770, 838, 841, 846, 849, 855, 860, 863, 866, 898, 898, 935, 935]}, "(0, ζ, 0)": {"ζ = 0": [0, 0, 0, 96, 103, 110, 112, 126, 131, 136, 137, 155, 177, 190, 207, 217, 238, 242, 254, 263, 274, 281, 292, 293, 304, 309, 319, 328, 329, 334, 341, 344, 361, 364, 372, 380, 383, 389, 397, 398, 399, 403, 406, 422, 429, 435, 440, 448, 457, 462, 476, 479, 497, 505, 506, 516, 522, 540, 554, 559, 570, 572, 596, 596, 777, 796, 834, 838, 851, 852, 854, 856, 874, 885, 886, 887, 899, 916], "ζ = 1/4*": [34, 40, 58, 92, 98, 105, 116, 122, 125, 132, 137, 146, 181, 194, 212, 215, 234, 240, 257, 259, 272, 280, 285, 295, 309, 313, 319, 325, 326, 333, 339, 344, 357, 367, 371, 378, 385, 386, 395, 398, 402, 405, 414, 424, 429, 436, 442, 450, 452, 468, 474, 480, 499, 504, 511, 512, 526, 536, 544, 562, 569, 580, 592, 598, 780, 794, 835, 840, 843, 849, 857, 865, 874, 885, 886, 889, 897, 913], "ζ = 1/2": [65, 66, 77, 78, 79, 110, 120, 120, 127, 129, 133, 137, 193, 193, 202, 219, 235, 239, 247, 264, 270, 281, 283, 297, 308, 316, 321, 324, 326, 334, 339, 351, 351, 359, 364, 378, 384, 389, 391, 399, 403, 414, 415, 421, 434, 437, 447, 449, 455, 462, 478, 479, 499, 503, 507, 517, 526, 537, 543, 552, 573, 585, 588, 596, 785, 790, 836, 840, 842, 848, 859, 871, 872, 884, 885, 892, 893, 910]}, "(0, 0, ζ)": {"ζ = 0": [0, 0, 0, 96, 103, 110, 111, 126, 131, 136, 136, 155, 177, 190, 208, 217, 238, 242, 254, 263, 274, 281, 288, 292, 303, 309, 319, 329, 332, 334, 341, 344, 361, 365, 373, 383, 383, 389, 397, 398, 399, 403, 406, 416, 422, 437, 444, 448, 457, 463, 476, 480, 489, 499, 506, 514, 516, 540, 554, 560, 570, 573, 596, 611, 777, 779, 834, 841, 852, 853, 856, 869, 874, 885, 887, 887, 897, 912], "ζ = 1/4*": [32, 37, 58, 92, 96, 101, 114, 121, 128, 134, 140, 148, 179, 193, 212, 218, 232, 239, 254, 263, 268, 274, 287, 294, 308, 312, 321, 327, 334, 335, 341, 348, 353, 367, 374, 378, 384, 392, 395, 398, 399, 403, 406, 416, 426, 436, 441, 450, 463, 464, 475, 482, 489, 500, 510, 512, 516, 536, 553, 558, 569, 572, 599, 610, 773, 786, 835, 841, 849, 854, 856, 859, 880, 885, 885, 892, 897, 910], "ζ = 1/2": [56, 63, 76, 83, 87, 100, 112, 114, 123, 136, 140, 143, 187, 192, 198, 227, 238, 246, 247, 255, 266, 266, 287, 298, 308, 308, 324, 326, 333, 337, 349, 353, 355, 357, 377, 379, 385, 387, 393, 395, 401, 404, 407, 418, 429, 434, 442, 452, 465, 465, 472, 475, 498, 501, 508, 513, 517, 533, 553, 554, 568, 573, 603, 608, 771, 791, 839, 839, 848, 851, 854, 857, 881, 885, 885, 894, 900, 907]}}, "density_of_states": {"bin_width_cm-1": 50, "percent_of_modes": [0, 5, 9, 5, 6, 7, 10, 10, 7, 8, 8, 6, 1, 0, 0, 2, 5, 7, 3, 0]}, "mean_frequency_cm-1": 431, "mean_frequency_by_element_cm-1": {"Li": 422, "As": 325, "O": 467}, "debye_temperature_of_the_mean_frequency_K": 827, "widest_gap_cm-1": 149, "branch_groups": [{"branches": 64, "range_cm-1": [0, 616], "kinetic_energy_percent": {"O": 47, "Li": 37, "As": 16}}, {"branches": 14, "range_cm-1": [765, 956], "kinetic_energy_percent": {"O": 84, "As": 15}}], "zero_point_energy_meV_per_atom": 80.2, "vibrational_free_energy_meV_per_atom": {"50 K": 80, "100 K": 79, "200 K": 72, "298 K": 58, "600 K": -16, "1000 K": -168}, "vibrational_entropy_J_per_K_mol_atoms": {"50 K": 1.0, "100 K": 3.6, "200 K": 10.1, "298 K": 16.2, "600 K": 30.3, "1000 K": 42.2}, "isochoric_heat_capacity_J_per_K_mol_atoms": {"50 K": 2.1, "100 K": 6.0, "200 K": 13.1, "298 K": 17.4, "600 K": 22.4, "1000 K": 23.9}, "isochoric_specific_heat_at_298_K_J_per_g_K": 0.78, "mean_on_site_force_constant_N_per_m": {"Li": 78, "As": 810, "O": 276}, "rms_displacement_along_one_axis_at_298_K_Å": {"Li": 0.113, "As": 0.08, "O": 0.103}, "rms_displacement_along_one_axis_at_0_K_Å": {"Li": 0.081, "As": 0.037, "O": 0.06}, "rms_displacement_by_axis_at_298_K_Å": {"Li": {"a": 0.109, "b": 0.121, "c": 0.116}, "As": {"a": 0.081, "b": 0.08, "c": 0.081}, "O": {"a": 0.105, "b": 0.107, "c": 0.102}}}, "ground_state": {"method": "r²SCAN", "program": "dft", "energy_above_hull_meV_per_atom": 8, "magnetic_order": "none"}, "notes_on_the_results": {"notes": ["The zone's boundary is listed only where a wave doubles the cell. The softest mode there has 52% of its kinetic energy on As and 42% on O."]}, "run_times": {"this_property": ["r²SCAN single point, 352 runs: from 9 s (26 atoms, 64 k-points) to 24 s (52 atoms, 32 k-points) on 16 vCPUs (AMD EPYC), summing to 1.7 h.", "r²SCAN DFPT permittivity and Born charges with their ground state (26 atoms, 36 k-points, further k-points of its own for the field's response): 22 s on 16 vCPUs (AMD EPYC).", "phonopy, phonon spectrum and thermal properties from given force constants (26 atoms): 14 s on 4 vCPUs (AMD EPYC).", "phonopy, phonon density of states from given force constants (26 atoms): 6 s on 4 vCPUs (AMD EPYC).", "phonopy, phonon dispersion from given force constants (26 atoms): 2 s on 4 vCPUs (AMD EPYC).", "Together these used 27 vCPU-hours."]}}